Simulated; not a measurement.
{"series": "exchange with a surface group, as the crystal changes (reaction: GaCl₃(g) + H* → GaCl₂* + HCl(g); face: (000-1); cover of the other sites: H; at a surface N atom, with one top atom in four uncovered)", "what_changes": "the crystal", "about": "These values are gathered from the members' own records, and the series may have further members that aren't given here. A pair of members is compared in the methods that have both. The methods disagree on it if two put it in opposite orders, each by more than any stated margin, and it's otherwise too close to tell if one is within that margin. Signs are counted likewise. A percentage is null where the mean size is within the margin. Agreement between methods doesn't show that they're right.", "quantities": [{"quantity": "the reaction energy, in eV", "methods_and_checks": ["Plane-wave PAW DFT on slabs in the DFT code, with no zero-point terms. A learned potential proposed the structures, r²SCAN+rVV10 converged them, and any other method is a single point on those. This sort of step hasn't been checked against measurements. Where 17 of our saddles' energies from the gas were set against experiments, mostly for small molecules on silicon and metals, r²SCAN+rVV10 was off by 0.38 eV on average (70% of their mean size), and too low in 16. On the same structures the error was 0.30 eV (55%) in rev-vdW-DF2, 0.28 eV (51%) in RPBE. RPBE has no dispersion term, so can put a state that dispersion binds, as it does a large adsorbed molecule, far too high. The methods' agreement is therefore also counted without it."], "members": [{"member": "GaN", "r²SCAN+rVV10": -0.24, "HSE06-D3(BJ)": -0.45, "rev-vdW-DF2": -0.18, "RPBE": 0.42, "ωB97M-V": -0.26}, {"member": "InN", "note": "Its own record lists a doubt.", "r²SCAN+rVV10": -0.26, "HSE06-D3(BJ)": -0.38, "rev-vdW-DF2": -0.17, "RPBE": 0.43}], "agreement": {"margin": 0.03, "all methods but RPBE": {"on_each_member's_sign": {"agree": 2, "disagree": 0}, "on_each_pair's_order": {"agree": 0, "disagree": 0, "too_close_to_tell": 1}}, "all methods": {"on_each_member's_sign": {"agree": 0, "disagree": 2}, "on_each_pair's_order": {"agree": 0, "disagree": 0, "too_close_to_tell": 1}}, "HSE06-D3(BJ) against r²SCAN+rVV10": {"on_each_member's_sign": {"agree": 2, "disagree": 0}, "on_each_pair's_order": {"agree": 0, "disagree": 0, "too_close_to_tell": 1}, "mean_difference": -0.165, "mean_absolute_difference_as_percent_of_the_mean_size": 66.0, "mean_absolute_difference_in_changes_between_members_as_percent_of_their_mean_size": null}, "rev-vdW-DF2 against r²SCAN+rVV10": {"on_each_member's_sign": {"agree": 2, "disagree": 0}, "on_each_pair's_order": {"agree": 0, "disagree": 0, "too_close_to_tell": 1}, "mean_difference": 0.075, "mean_absolute_difference_as_percent_of_the_mean_size": 30.0, "mean_absolute_difference_in_changes_between_members_as_percent_of_their_mean_size": null}, "RPBE against r²SCAN+rVV10": {"on_each_member's_sign": {"agree": 0, "disagree": 2}, "on_each_pair's_order": {"agree": 0, "disagree": 0, "too_close_to_tell": 1}, "mean_difference": 0.675, "mean_absolute_difference_as_percent_of_the_mean_size": 270.0, "mean_absolute_difference_in_changes_between_members_as_percent_of_their_mean_size": null}}}]}